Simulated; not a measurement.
{"material": "amorphous SiO₂/largely crystalline HfO₂ with an oxide layer of 75% Pa and 25% In", "family": "dipole layers between amorphous silica and largely crystalline hafnia", "design": {"dopant": "In", "codopant": "Pa", "share": 75}, "added_cations_1e14_per_cm2": {"In": 1.81, "Pa": 5.44}, "method": "Learned potentials made this structure. NEP89 quenched the two films, and PET-MAD relaxed them, and then, with every mass set to 25 u, melted the middle of the stack at 5000 K, held it at 3200 K for 4.5 ps, cooled it to 1400 K in 9 ps and then to 100 K, and relaxed it. r²SCAN at 500 eV (PAW, Γ point, dipole correction) then relaxed it for up to 12 steps, towards 0.12 eV/Å. Atoms tagged 0 stayed where the potentials put them, and those tagged 2 moved as one body. The undoped stacks' and crystalline oxides' values were calculated beforehand in the DFT code, with the same PAW files. A threshold shift is the vacuum step of a blank, which is the same stack with a layer of HfO₂, less this stack's.", "check_against_measurements": "This method missed its check: for six elements, differences between mean shifts were 0.32 V off, where 0.25 was allowed and predicting no change gives 0.44. That supports a large change's direction, and not its size. The other quantities are unchecked. No measured shift was compared for In. No measured shift was compared for Pa.", "limits": "There is no silicon channel, gate metal or fixed charge, and the layer was put at the interface by hand. The potentials have no explicit long-range electrostatics. PET-MAD's energies favour large dipoles more than r²SCAN's do, so it probably exaggerates differences between layers. The slab's free faces can set its gap. The melt's height is fixed by an assumed volume for each oxide, which the added thickness mostly repeats.", "note": "This is one small glass. Its step scatters from glass to glass by 0.6 to 1.2 V, depending on the layer, so only the mean of many is a prediction. A state's shares are as the DFT code divides it among the atoms, and another division would give other shares.", "zero_of_the_shifts": "The blank only adds HfO₂ to HfO₂, which should shift nothing, yet its vacuum step lies 0.26 ± 0.05 V from that of the stack with no layer, for an unknown cause. So the zero of these shifts is unsure by about that much, and those from the blank were mostly more negative than the measured ones. This layer's mean shift is negative from the blank and positive from the stack with no layer, so the calculation doesn't show which way it moves a threshold.", "threshold_shift_of_all_cells_V": {"mean": -0.176, "standard_error": 0.06, "cells": 127, "mean_from_the_stack_with_no_layer": 0.085}, "r2SCAN": {"vacuum_step_hafnia_less_silica_eV": -0.826, "slab_gap_eV": 2.303, "highest_filled_state_shares": {"O": 0.95, "Si": 0.0, "Hf": 0.05, "In": 0.0, "Pa": 0.0}, "lowest_empty_state_shares": {"O": 0.1, "Si": 0.0, "Hf": 0.01, "In": 0.0, "Pa": 0.88}, "threshold_shift_V": -0.597, "largest_force_left_eV_per_angstrom": 0.11, "dopants": {"In": {"effective_coordination_number": 3.76, "oxygen_bond_angstrom": 2.045, "share_of_its_oxygens_on_Si": 1.0, "share_of_its_oxygens_on_Hf": 0.0}, "Pa": {"effective_coordination_number": 5.12, "oxygen_bond_angstrom": 2.188, "share_of_its_oxygens_on_Si": 0.24, "share_of_its_oxygens_on_Hf": 0.72}}, "Si_O_Si_bridges": 37, "oxygens_on_one_Si": 22, "O_O_bonds": 0}, "structure_from_the_learned_potentials": {"cell_angstrom": [10.5, 10.5, 30.0], "elements": "O O Si O O O O O O Si Si O Si Si Si O O O Si O O O Si O O O Si Si O O Si O O O Si O Si O O Si O O O O O Si O Si O Si Si O O Si Si Si O O O O O Si O O O O Si Si O O O O Hf Hf O Hf O O Hf O Hf O O Hf Hf O Hf O Hf O O O O O O Hf O O O O O Hf O Hf O O Hf Hf O O Hf O O O O O O O O O Hf O O O O Hf O O Hf Hf Hf O O Hf O Hf Hf O O O O O Hf O O In Pa Pa O Pa Pa O O O O O O O O O O O O O O O Pa O Pa In", "tags": "10000100011111010100010000011110100100011101110110011100100100010010101011121212111122212122221111112211112121212221212212112212111122222222112211111111111111111111111111", "positions_angstrom": [[5.414, 4.456, 10.466], [2.27, 1.735, 8.598], [4.449, 5.534, 6.4], [8.019, 7.15, 5.407], [8.524, 3.012, 6.632], [0.584, 4.506, 10.699], [5.318, 6.712, 5.659], [0.569, 9.319, 8.848], [6.514, 10.289, 7.898], [2.842, 0.75, 9.76], [2.248, 7.936, 11.963], [5.775, 8.737, 9.914], [8.65, 5.334, 14.679], [0.766, 0.253, 12.16], [6.81, 8.898, 8.715], [9.746, 0.377, 11.696], [5.598, 1.404, 6.035], [8.326, 9.05, 9.339], [6.651, 0.181, 6.3], [6.735, 7.722, 7.605], [9.37, 0.597, 8.051], [6.729, 10.236, 18.89], [8.494, 4.187, 7.744], [1.124, 5.967, 8.523], [9.398, 8.479, 7.098], [2.342, 7.92, 7.376], [1.857, 1.486, 7.01], [9.536, 4.202, 10.284], [4.278, 1.13, 10.388], [1.947, 8.483, 19.804], [4.876, 3.111, 16.289], [7.057, 4.287, 8.445], [4.191, 5.38, 12.885], [2.818, 5.676, 6.306], [5.484, 4.293, 8.79], [3.754, 0.78, 13.027], [4.62, 2.615, 6.532], [8.17, 0.663, 5.863], [8.886, 5.684, 7.328], [5.361, 8.27, 11.406], [1.263, 9.162, 12.484], [6.085, 6.927, 11.792], [1.88, 10.378, 6.778], [3.719, 8.232, 11.429], [9.726, 6.514, 14.281], [1.503, 5.692, 10.09], [4.791, 5.529, 7.995], [4.036, 4.607, 11.489], [5.72, 9.404, 12.519], [1.972, 9.331, 8.011], [1.638, 6.504, 7.056], [8.618, 3.25, 11.219], [1.049, 1.111, 13.526], [8.386, 9.865, 14.73], [9.27, 1.555, 6.728], [6.573, 7.714, 5.985], [1.371, 7.099, 10.894], [0.367, 1.914, 6.451], [4.869, 4.063, 5.8], [7.923, 4.644, 13.443], [4.868, 2.918, 8.134], [9.285, 6.987, 6.446], [3.149, 9.836, 9.003], [4.63, 4.649, 15.881], [9.59, 3.572, 8.772], [6.321, 9.27, 5.513], [4.49, 1.705, 11.881], [9.541, 9.507, 8.354], [1.758, 0.685, 10.949], [3.066, 2.214, 6.213], [3.024, 5.21, 10.381], [0.346, 6.641, 6.055], [4.979, 10.284, 20.278], [4.949, 6.533, 19.724], [9.052, 0.805, 18.471], [3.17, 0.765, 23.055], [7.77, 8.118, 20.358], [8.42, 9.857, 22.577], [7.172, 0.985, 17.464], [6.668, 7.452, 24.59], [8.308, 10.062, 20.367], [4.799, 1.99, 19.796], [0.552, 2.597, 17.262], [0.611, 7.839, 14.47], [10.169, 6.013, 23.067], [3.166, 4.639, 24.54], [8.423, 3.348, 24.163], [1.857, 6.35, 15.717], [4.921, 8.6, 24.161], [3.134, 0.397, 20.952], [1.421, 7.129, 22.774], [4.918, 1.883, 22.77], [4.92, 7.131, 22.772], [3.167, 9.889, 24.523], [10.036, 0.713, 20.891], [9.927, 9.527, 17.532], [4.618, 2.15, 14.988], [8.487, 8.042, 17.382], [6.698, 0.722, 21.055], [3.244, 6.086, 20.917], [10.168, 7.451, 24.589], [3.17, 6.012, 23.067], [3.056, 10.314, 15.544], [1.63, 6.508, 19.837], [8.768, 5.628, 10.321], [10.288, 6.292, 20.754], [6.669, 6.015, 23.064], [10.079, 2.486, 19.046], [10.173, 2.198, 24.583], [1.98, 4.678, 18.723], [8.42, 8.603, 24.162], [5.023, 8.366, 20.291], [8.425, 4.607, 22.584], [1.424, 1.883, 22.765], [1.415, 9.854, 22.576], [4.674, 4.398, 19.403], [6.672, 9.895, 24.533], [0.806, 8.72, 16.268], [4.925, 9.856, 22.577], [10.174, 4.641, 24.541], [1.342, 10.354, 20.283], [3.17, 2.195, 24.59], [6.615, 5.596, 20.77], [7.852, 2.829, 19.626], [4.915, 4.605, 22.584], [4.919, 3.348, 24.165], [8.644, 0.058, 16.213], [6.67, 4.642, 24.535], [3.642, 5.98, 14.769], [6.649, 7.424, 16.403], [3.151, 3.011, 19.081], [4.71, 7.504, 15.554], [8.418, 7.132, 22.772], [10.172, 0.764, 23.057], [6.67, 2.201, 24.586], [1.42, 8.598, 24.161], [6.67, 0.766, 23.058], [3.172, 7.449, 24.593], [10.169, 9.893, 24.532], [8.421, 1.882, 22.77], [2.298, 7.192, 13.418], [0.284, 6.691, 18.149], [1.422, 3.347, 24.163], [1.42, 4.603, 22.582], [3.542, 2.605, 17.19], [7.3, 5.354, 11.666], [5.354, 10.446, 14.291], [2.803, 8.842, 17.494], [9.886, 9.007, 19.468], [8.761, 6.744, 19.273], [6.212, 3.433, 20.586], [6.373, 6.68, 18.24], [6.049, 1.771, 12.264], [1.452, 2.096, 19.761], [7.213, 8.754, 14.883], [6.238, 2.71, 17.056], [3.4, 6.989, 18.323], [7.663, 0.58, 13.926], [5.888, 0.013, 16.273], [7.497, 5.912, 15.659], [2.033, 3.671, 15.016], [4.008, 10.094, 18.408], [1.252, 10.361, 18.18], [9.561, 4.334, 15.586], [9.666, 4.396, 18.575], [3.671, 3.101, 11.923], [0.647, 4.751, 16.911], [9.758, 9.306, 14.18], [2.313, 1.725, 15.121], [8.127, 1.517, 12.118]]}, "structure_after_r2SCAN": {"cell_angstrom": [10.5, 10.5, 30.0], "elements": "O O Si O O O O O O Si Si O Si Si Si O O O Si O O O Si O O O Si Si O O Si O O O Si O Si O O Si O O O O O Si O Si O Si Si O O Si Si Si O O O O O Si O O O O Si Si O O O O Hf Hf O Hf O O Hf O Hf O O Hf Hf O Hf O Hf O O O O O O Hf O O O O O Hf O Hf O O Hf Hf O O Hf O O O O O O O O O Hf O O O O Hf O O Hf Hf Hf O O Hf O Hf Hf O O O O O Hf O O In Pa Pa O Pa Pa O O O O O O O O O O O O O O O Pa O Pa In", "tags": "10000100011111010100010000011110100100011101110110011100100100010010101011121212111122212122221111112211112121212221212212112212111122222222112211111111111111111111111111", "positions_angstrom": [[5.431, 4.438, 10.453], [2.27, 1.735, 8.598], [4.449, 5.534, 6.4], [8.019, 7.15, 5.407], [8.524, 3.012, 6.632], [0.602, 4.457, 10.69], [5.318, 6.712, 5.659], [0.569, 9.319, 8.848], [6.514, 10.289, 7.898], [2.848, 0.75, 9.753], [2.297, 7.91, 11.878], [5.797, 8.781, 9.927], [8.754, 5.282, 14.616], [0.766, 0.206, 12.122], [6.81, 8.898, 8.715], [9.753, 0.301, 11.635], [5.598, 1.404, 6.035], [8.326, 9.052, 9.333], [6.651, 0.181, 6.3], [6.735, 7.722, 7.605], [9.37, 0.597, 8.051], [7.016, 10.144, 18.687], [8.494, 4.187, 7.744], [1.124, 5.967, 8.523], [9.398, 8.479, 7.098], [2.342, 7.92, 7.376], [1.857, 1.486, 7.01], [9.546, 4.192, 10.28], [4.275, 1.136, 10.38], [2.189, 8.36, 19.612], [5.061, 3.151, 16.103], [7.057, 4.287, 8.445], [4.304, 5.379, 12.833], [2.818, 5.676, 6.306], [5.484, 4.293, 8.79], [3.749, 0.783, 13.04], [4.62, 2.615, 6.532], [8.17, 0.663, 5.863], [8.886, 5.684, 7.328], [5.379, 8.24, 11.386], [1.302, 9.12, 12.42], [6.166, 6.92, 11.735], [1.88, 10.378, 6.778], [3.741, 8.151, 11.272], [9.899, 6.382, 14.18], [1.506, 5.652, 10.08], [4.791, 5.529, 7.995], [4.066, 4.589, 11.463], [5.634, 9.31, 12.582], [1.972, 9.331, 8.011], [1.638, 6.504, 7.056], [8.604, 3.211, 11.157], [1.039, 1.02, 13.512], [8.496, 9.906, 14.678], [9.27, 1.555, 6.728], [6.573, 7.714, 5.985], [1.353, 7.045, 10.902], [0.367, 1.914, 6.451], [4.869, 4.063, 5.8], [8.085, 4.505, 13.394], [4.868, 2.918, 8.134], [9.285, 6.987, 6.446], [3.149, 9.836, 9.003], [4.752, 4.699, 15.747], [9.59, 3.572, 8.772], [6.321, 9.27, 5.513], [4.487, 1.679, 11.885], [9.541, 9.507, 8.354], [1.766, 0.685, 10.94], [3.066, 2.214, 6.213], [3.034, 5.182, 10.372], [0.346, 6.641, 6.055], [5.309, 10.153, 20.072], [5.237, 6.426, 19.561], [9.341, 0.679, 18.385], [3.509, 0.651, 22.869], [8.003, 8.023, 20.254], [8.759, 9.742, 22.39], [7.433, 1.136, 17.46], [7.008, 7.338, 24.403], [8.608, 9.952, 20.203], [5.135, 1.863, 19.517], [0.785, 2.479, 17.114], [0.707, 7.782, 14.347], [10.508, 5.898, 22.88], [3.505, 4.524, 24.354], [8.762, 3.234, 23.976], [2.062, 6.319, 15.64], [5.26, 8.485, 23.974], [3.484, 0.31, 20.758], [1.76, 7.014, 22.588], [5.257, 1.769, 22.583], [5.259, 7.017, 22.585], [3.507, 9.775, 24.337], [10.374, 0.575, 20.704], [10.132, 9.481, 17.351], [4.724, 2.21, 14.809], [8.731, 7.96, 17.172], [7.019, 0.646, 20.859], [3.539, 6.005, 20.755], [10.507, 7.337, 24.403], [3.509, 5.898, 22.88], [3.322, 10.325, 15.478], [1.922, 6.382, 19.697], [8.795, 5.618, 10.352], [10.564, 6.241, 20.599], [7.008, 5.901, 22.877], [10.406, 2.332, 18.916], [10.513, 2.084, 24.396], [2.24, 4.563, 18.579], [8.759, 8.488, 23.975], [5.317, 8.244, 20.141], [8.764, 4.493, 22.397], [1.763, 1.768, 22.578], [1.754, 9.74, 22.39], [4.91, 4.279, 19.365], [7.011, 9.78, 24.346], [1.03, 8.682, 16.094], [5.264, 9.741, 22.391], [10.514, 4.526, 24.354], [1.7, 10.236, 20.133], [3.509, 2.081, 24.403], [6.958, 5.403, 20.543], [7.91, 2.607, 19.127], [5.254, 4.49, 22.397], [5.258, 3.234, 23.978], [8.846, 0.128, 16.121], [7.009, 4.527, 24.348], [3.822, 6.084, 14.695], [6.841, 7.465, 16.347], [3.427, 2.912, 18.916], [4.805, 7.648, 15.588], [8.757, 7.017, 22.586], [10.511, 0.649, 22.87], [7.009, 2.087, 24.399], [1.759, 8.484, 23.974], [7.009, 0.652, 22.871], [3.511, 7.334, 24.406], [10.508, 9.778, 24.345], [8.76, 1.768, 22.583], [2.449, 7.22, 13.353], [0.513, 6.546, 17.994], [1.762, 3.233, 23.976], [1.759, 4.489, 22.395], [3.747, 2.616, 17.019], [7.32, 5.294, 11.688], [5.472, 10.478, 14.31], [3.029, 8.7, 17.289], [10.076, 8.812, 19.244], [9.021, 6.694, 19.155], [6.468, 3.281, 20.412], [6.713, 6.586, 18.133], [6.054, 1.669, 12.254], [1.781, 1.96, 19.594], [7.266, 8.868, 14.887], [6.45, 2.83, 16.823], [3.687, 6.872, 18.194], [7.762, 0.583, 13.844], [6.08, 0.27, 16.199], [7.516, 6.012, 15.372], [2.02, 3.598, 14.952], [4.26, 9.884, 18.245], [1.49, 10.226, 18.031], [9.566, 4.384, 15.706], [9.98, 4.234, 18.577], [3.696, 3.095, 11.916], [0.853, 4.663, 16.81], [9.799, 9.197, 14.134], [2.442, 1.682, 14.994], [8.138, 1.476, 12.024]]}, "run_times": ["melt and quench of 2 cells with the learned potential PET-MAD, 64 runs (170 atoms): 4,447 to 6,312 s each on 4 vCPUs (AMD EPYC).", "r²SCAN relaxation, 128 runs (170 atoms): 335 to 3,341 s each on 16 vCPUs (AMD EPYC, Intel Xeon).", "HSE06 single point, 4 runs (170 atoms): 583 to 734 s each on 16 vCPUs (AMD EPYC)."]}